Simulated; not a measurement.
{"formula": "Y4IrSe2", "space_group": "Cmcm", "property": "Bader charges", "method": {"name": "r²SCAN+rVV10, with Bader's analysis of the density", "program": "our DFT code", "known_error": "In our tests on over 100 crystals, our DFT code's and VASP's mean charges of an element differed by 0.01 e in the median, and by about 0.3 e at most, in perchlorates, where our DFT code's match a calculation with all the electrons."}, "notes": ["Sites are numbered by element in the order of the structure's list, and are given only where an element's atoms differ by 0.05 e or more.", "A Bader charge is not an oxidation state: in a salt it's usually smaller, and in an alloy it also counts how the atoms share the space.", "Our own script averages the atoms' charges, and gives any maximum of the density on a bond between two like atoms of a non-metal or metalloid to those atoms.", "The values leave out spin–orbit coupling."], "caution": "Some of these results are doubtful; see the notes after them.", "values": {"mean_charges_e": null}, "structure": {"cell": {"a": 3.843, "b": 13.14, "c": 13.985}, "sites": [["Y", "4a", 0, 0, 0], ["Y", "4c", 0, 0.4524, 0.25], ["Y", "8f", 0, 0.2929, 0.6308], ["Ir", "4c", 0, 0.1043, 0.25], ["Se", "8f", 0, 0.3587, 0.0639]], "relaxed_in": "r²SCAN+rVV10", "starting_structure": "a calculated one from the Alexandria database"}, "ground_state": {"method": "r²SCAN+rVV10", "program": "our DFT code", "energy_above_hull_meV_per_atom": 68, "magnetic_order": "ferromagnetic", "kind_of_order_is_decided_in_this_method": false}, "notes_on_the_results": {"notes": ["A run for this analysis departs from the ground state's: a moment differs by 0.30 μB. So one of the two isn't converged, or they are in different states. For that reason its figures, which follow, don't count as the crystal's values.", "Bader charges, in e, as each element's mean: Y +1.56, Ir −3.02 and Se −1.60.", "Where an element's atoms differ, their charges by site are: Y1 +1.66, Y2 +1.50 and Y3 +1.54.", "The atoms' regions have mean volumes, in Å³, of: Y 18.1, Ir 42.0 and Se 31.1.", "The remaining notes are on the crystal's structure and ground state.", "The magnetic order is undecided, since the lowest states are too close to rank with confidence. DFT often gives a metal weak moments that the real one lacks, so this one's may not be real."]}, "run_times": {"this_property": ["Our DFT code, r²SCAN+rVV10 single point with Bader charges (14 atoms, 324 k-points, spin-polarised): 2.3 min on 16 vCPUs (Intel Xeon)."]}}